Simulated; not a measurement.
{"formula": "FeCo2", "space_group": "P2/m", "property": "magnetic ground state among collinear orders", "method": {"name": "r²SCAN", "program": "dft", "known_error": "On metals of V to Ni other than oxides and halides in our tests, it told rightly whether a magnet has a net moment or is an antiferromagnet in 82 of 96, made strong magnets' net moments 14% too large on average, and gave moments to 13 of 22 that have no magnetic order. Its competing phases and elements may have used any of our builds. Put on one zero, their energies agreed within 0.13 meV per atom in nine of ten, but about one magnetic run in fifty ended in another state."}, "notes": ["The moments are spins alone, and a site's is that within a sphere whose radius is about 0.4 of its atom's shortest bond.", "A label such as Co1 counts that element's sites, in the structure's order.", "Moments that are too large can reverse the polarisation's sign, as they do in iron.", "r²SCAN puts the magnetic metals Cr, Fe and Co too low in energy beside many of their compounds, so one that has been made can seem unstable, most of all where that element is among its competing phases.", "In our tests r²SCAN made most magnetic metals' net moments too large, a few by over half. A weak moment can be several times too large, and even a large one may not be real."], "caution": "Some of these results are doubtful; see the notes after them.", "structure": {"cell": {"a": 2.446, "b": 3.986, "c": 6.915, "beta": 89.86}, "sites": [["Fe", "2m", 0.331, 0, 0.3314], ["Co", "1a", 0, 0, 0], ["Co", "1f", 0, 0.5, 0.5], ["Co", "2n", 0.3396, 0.5, 0.8342]], "relaxed_in": "r²SCAN", "starting_structure": "a calculated one from the Alexandria database"}, "values": {"magnetic_order": "ferromagnetic", "kind_of_order_is_decided_in_this_method": true, "net_moment_μB_per_formula_unit": 6.62, "magnetisation_T": 2.29, "site_moments_μB": {"Fe": 2.9, "Co1": 2.05, "Co2": 2.02, "Co3": 2.05}, "spin_polarisation_at_fermi_level_percent": -63, "list_of_orders": [{"order": "parallel spins", "energy_meV_per_magnetic_atom": 0}, {"order": "spins opposed in none of the Co3–Co3 pairs at 2.43 Å, none of the Co1–Fe pairs at 2.43 Å, none of the Co3–Fe pairs at 2.43 Å, half of the Co2–Fe pairs at 2.45 Å and half of the Co2–Co3 pairs at 2.46 Å", "energy_meV_per_magnetic_atom": 144}, {"order": "spins opposed in none of the Co3–Co3 pairs at 2.43 Å, all of the Co1–Fe pairs at 2.43 Å, none of the Co3–Fe pairs at 2.43 Å, none of the Co2–Fe pairs at 2.45 Å and none of the Co2–Co3 pairs at 2.46 Å", "energy_meV_per_magnetic_atom": 166}, {"order": "spins opposed in all of the Co3–Co3 pairs at 2.43 Å, none of the Co1–Fe pairs at 2.43 Å, half of the Co3–Fe pairs at 2.43 Å, half of the Co2–Fe pairs at 2.45 Å and none of the Co2–Co3 pairs at 2.46 Å", "energy_meV_per_magnetic_atom": 287}, {"order": "Co opposed to Fe (spins opposed in none of the Co3–Co3 pairs at 2.43 Å, all of the Co1–Fe pairs at 2.43 Å, all of the Co3–Fe pairs at 2.43 Å, all of the Co2–Fe pairs at 2.45 Å and none of the Co2–Co3 pairs at 2.46 Å)", "energy_meV_per_magnetic_atom": 390}]}, "ground_state": {"method": "r²SCAN", "program": "dft", "energy_above_hull_meV_per_atom": 58}, "notes_on_the_results": {"notes": ["By their coarse meshes of k-points, the list's energies can be several meV off.", "The polarisation is averaged over about 0.1 eV, and is negative since it favours the minority spin.", "Another structure of this formula, one from Alexandria in space group P4/mmm, lies 46 meV per atom below the crystal.", "This is the lowest state found from 35 collinear starts. The list's distances and energies, per Fe or Co atom, are from rougher runs with fewer k-points, on the structure relaxed from parallel spins. With the two compared states relaxed and with the full k-points, the best other state lies 134 meV per Fe or Co atom higher. The list leaves out further states, from +195 up."]}}